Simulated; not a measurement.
{"formula": "V3AuN", "space_group": "Imma", "property": "plasma frequency and Fermi velocity", "method": {"name": "r²SCAN", "program": "The DFT code and BoltzTraP2 26.3.1", "known_error": "In our tests on 28 metals, its plasma frequencies missed the measured ones by 13% in the median and were mostly too high, most of all in the magnets Fe and FeSn, at 1.7 and 2.6 times the measured."}, "notes": ["BoltzTraP2 interpolated the bands from 711 irreducible k-points. The sums over the Fermi surface are at 300 K, without spin–orbit coupling. The plasma frequency is Drude's, unscreened. All electrons are taken to have one mean free path λ, which isn't calculated. Correlations that make electrons heavier are left out.", "These are the figures of the magnetic order that is given, and can change much with that order.", "The remaining notes are on the crystal's structure and ground state.", "r²SCAN can give a metal moments that are too large, or that the real one lacks, and can choose the wrong order."], "caution": "The crystal's structure or ground state is in some doubt; see the notes after the results.", "values": {"plasma_frequency_eV": 2.65, "rms_fermi_velocity_1e5_m_per_s": 2.49, "resistivity_times_mean_free_path_1e-16_ohm_m2": 18.5, "lowest_plasma_frequency_eV": 1.67, "highest_plasma_frequency_eV": 3.04, "resistivity_times_mean_free_path_along_best_axis_1e-16_ohm_m2": 14.0, "resistivity_times_mean_free_path_along_worst_axis_1e-16_ohm_m2": 44.5}, "structure": {"cell": {"a": 4.021, "b": 3.989, "c": 15.728}, "sites": [["V", "4e", 0, 0.25, 0.0564], ["V", "4e", 0, 0.25, 0.5644], ["V", "4e", 0, 0.25, 0.807], ["Au", "4e", 0, 0.25, 0.3151], ["N", "4e", 0, 0.25, 0.9328]], "relaxed_in": "r²SCAN", "starting_structure": "a calculated one from the Alexandria database"}, "ground_state": {"method": "r²SCAN", "program": "dft", "energy_above_hull_meV_per_atom": 34, "magnetic_order": "antiferromagnetic"}, "notes_on_the_results": {"notes": ["The plasma frequency is 3.04 eV along b, 3.00 along a and 1.67 along c, with a root mean square of 2.65. On their own k-mesh, these sums have 0.54 states per eV and atom at the Fermi level.", "The resistivity times λ is 14.0 × 10⁻¹⁶ Ω m² along b, 14.6 along a and 44.5 along c, with a harmonic mean of 18.5.", "The remaining notes are on the crystal's structure and ground state.", "The crystal lies 34 meV per atom above another structure of this formula, one from our own calculations in space group Pm-3m."]}, "run_times": {"this_property": ["r²SCAN single point with band energies, 5 runs (10 atoms, 800 k-points, spin-polarised): from 25 s (bands at 110 k-points) to 4.1 min (bands at 711 k-points) on 16 vCPUs, summing to 8.3 min.", "BoltzTraP2, band interpolation and Boltzmann transport, 3 runs (10 atoms, 12 bands): from 6 s (711 irreducible k-points) to 7 s (278 irreducible k-points) on 4 vCPUs (AMD EPYC), summing to 20 s.", "Together these used 2.2 vCPU-hours."]}}